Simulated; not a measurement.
{"formula": "GeF3", "space_group": "Fm-3m", "property": "elastic stiffness", "method": {"name": "r²SCAN, from the stresses under strains of about 1% with the atoms relaxed, at 0 K", "program": "dft", "known_error": "In our tests of r²SCAN on semiconductors and insulators without moments, the bulk modulus was typically 6% from the measured one (167 crystals), and the shear modulus 4%, mostly too high (57)."}, "notes": ["The constants are the independent ones, in Voigt's notation.", "The first three moduli are a polycrystal's, as Hill's means of Reuss's and Voigt's bounds, and they give the sound speeds and the Debye temperature. The hydrostatic bulk modulus is a single crystal's, in the limit of zero pressure. The minimum conductivity is Cahill's estimate of what vibrations alone would carry in the same solid fully disordered, at high temperature, and isn't the crystal's.", "An elastically stable crystal can still have unstable vibrations.", "The remaining notes are on the crystal's structure and ground state.", "The gap of a halide in r²SCAN is typically 25 to 35% too narrow, by our tests."], "caution": "Some of these results are doubtful; see the notes after them.", "structure": {"cell": {"a": 8.053}, "sites": [["Ge", "4a", 0, 0, 0], ["Ge", "4b", 0.5, 0.5, 0.5], ["F", "24e", 0.2241, 0, 0]], "relaxed_in": "r²SCAN", "starting_structure": "a calculated one, made by putting other elements into a structure from the Materials Project or the Crystallography Open Database and relaxing it with the learned potential PET-OMat"}, "values": {"bulk_modulus_GPa": 69.5, "shear_modulus_GPa": 19.3, "young_modulus_GPa": 52.9, "poisson_ratio": 0.37, "elastically_stable": true, "elastic_constants_GPa": {"C11": 145, "C12": 31.9, "C44": 7.5}, "density_g_per_cm3": 3.3, "hydrostatic_bulk_modulus_GPa": 69.5, "bulk_modulus_bounds_GPa": [69.5, 69.5], "shear_modulus_bounds_GPa": [11.4, 27.1], "universal_anisotropy_index": 6.8, "bulk_over_shear_modulus": 3.61, "young_moduli_along_x_y_z_GPa": [133, 133, 133], "linear_compressibilities_along_x_y_z_per_TPa": [4.79, 4.79, 4.79], "longitudinal_sound_speed_km_per_s": 5.37, "transverse_sound_speed_km_per_s": 2.42, "mean_sound_speed_km_per_s": 2.73, "debye_temperature_K": 320, "minimum_lattice_thermal_conductivity_W_per_m_K": 0.88}, "ground_state": {"method": "r²SCAN", "program": "dft", "energy_above_hull_meV_per_atom": 34, "magnetic_order": "none"}, "notes_on_the_results": {"notes": ["The crystal is so anisotropic that its polycrystal's shear modulus, and what follows from that, is only a rough guide.", "The remaining notes are on the crystal's structure and ground state.", "Only estimates put some other structures of this formula higher, so one may still be lower. They rest partly on a stored DFT result in the DFT code's r²SCAN+rVV10, shifted by a fit to the scale of the DFT code's r²SCAN, and partly on a structure that a learned potential relaxed, and DFT didn't."]}, "run_times": {"this_property": ["r²SCAN relaxation in a fixed cell for the elastic constants, 3 runs (8 atoms, 5×5×5 k-mesh): from 6 s (1 step) to 14 s (4 steps) on 4 vCPUs (AMD EPYC), summing to 32 s."]}}